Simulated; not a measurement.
{"formula": "Co(PF6)2", "space_group": "P-1", "property": "one free layer's structure and bands, and the energy to peel it off the crystal", "method": {"name": "r²SCAN+U+rVV10 (U = 2.3 eV on Co), with HSE06 for the gap that is marked so", "program": "dft", "known_error": "Layers with moments or a Hubbard U are all but untested against measurement, and in our tests of r²SCAN+rVV10 on others its exfoliation energies lay within the wide scatter of measurements for three crystals and 35% under the one measurement for a fourth, the gaps of 11 monolayers were on average a fifth narrower than tunnelling spectra give on a substrate (which itself narrows them), and the ionisation energies of three dichalcogenides were within 0.15 eV of the usual values on a substrate, so that with the narrow gaps their affinities came out 0.4 to 0.6 eV too large, while wide-gap BN's ionisation energy was 1.5 eV too small. Those tests were all without HSE06."}, "notes": ["The gap is called direct or indirect in the zone of the layer's magnetic cell.", "Here k is in the reciprocal vectors of the layer's cell.", "The layer's gap and levels depend on the Hubbard U, and on the program: in our tests on three such layers, two programs' gaps differed by 0.03 to 0.5 eV.", "The layer's values leave out spin–orbit coupling.", "The free layer keeps the order of spins that it has within the crystal, and no other was tried.", "The shortest contact between the crystal's layers is F–F.", "The layer was relaxed with about 14 Å of vacuum between its images, keeping its symmetry, and wasn't tested for distortions or unstable vibrations. Its cell is converged to about 0.3% by its stress, with any steps made between relaxations in fixed cells.", "The space group and the ground state are the bulk crystal's, as are the sizes of the errors in the later notes, though their warnings about the method hold for the layer too.", "The remaining notes are on the crystal's structure and ground state.", "In our tests on five chlorides and bromides, the gap in r²SCAN with a U was up to 1.5 eV too narrow. We have tested no fluoride, whose gap may be several eV too narrow.", "r²SCAN+U+rVV10 can choose the wrong magnetic order, or give one to a crystal that really has none."], "caution": "Some of these results are doubtful; see the notes after them.", "values": {"exfoliation_energy_meV_per_Å2": 14.7, "exfoliation_energy_meV_per_atom": 21, "layer_band_gap_eV": 4.13, "layer_gap_is_direct": null, "layer_least_direct_gap_eV": 4.14, "layer_least_direct_gap_at": "Γ", "layer_band_gap_hse06_eV": 5.34, "layer_ionisation_energy_eV": 9.82, "layer_electron_affinity_eV": 5.69, "layer_magnetic_order": "antiferromagnetic", "layer_thickness_between_outermost_nuclei_Å": 6.56, "layer_strain_when_freed_percent": {"least": -0.4, "greatest": 0.2}, "layer_spacing_in_the_crystal_Å": 7.77, "shortest_contact_between_layers_Å": 2.81}, "structure": {"free_layer": {"layer_group_in_its_standard_setting": "p-1", "cell": {"a": 4.722, "b": 8.926, "gamma": 89.72}, "columns": ["element", "x", "y", "height_Å", "moment_within_its_sphere_μB"], "atoms": [["Co", 0.0, 0.0, 0.0, 2.67], ["Co", 0.5, 0.5, 0.0, -2.67], ["P", 0.4886, 0.1809, -2.033, 0.0], ["P", 0.9887, 0.681, -2.033, 0.0], ["P", 0.0114, 0.3191, 2.033, 0.0], ["P", 0.5113, 0.819, 2.033, 0.0], ["F", 0.1458, 0.7421, -3.278, 0.0], ["F", 0.6458, 0.2421, -3.278, 0.0], ["F", 0.3621, 0.0413, -2.751, 0.0], ["F", 0.8621, 0.5413, -2.751, 0.0], ["F", 0.2172, 0.2805, -2.22, 0.0], ["F", 0.7172, 0.7805, -2.22, 0.0], ["F", 0.2764, 0.5813, -1.606, -0.02], ["F", 0.7764, 0.0813, -1.606, 0.02], ["F", 0.1313, 0.818, -1.084, 0.02], ["F", 0.6313, 0.318, -1.084, -0.02], ["F", 0.3522, 0.1173, -0.558, 0.02], ["F", 0.8522, 0.6173, -0.558, -0.02], ["F", 0.1478, 0.3827, 0.558, -0.02], ["F", 0.6478, 0.8827, 0.558, 0.02], ["F", 0.3687, 0.682, 1.084, -0.02], ["F", 0.8687, 0.182, 1.084, 0.02], ["F", 0.2235, 0.9187, 1.606, 0.02], ["F", 0.7236, 0.4188, 1.606, -0.02], ["F", 0.2828, 0.2195, 2.22, 0.0], ["F", 0.7828, 0.7195, 2.22, 0.0], ["F", 0.1379, 0.4587, 2.751, 0.0], ["F", 0.6379, 0.9587, 2.751, 0.0], ["F", 0.3542, 0.7579, 3.278, 0.0], ["F", 0.8542, 0.2579, 3.278, 0.0]], "relaxed_in": "r²SCAN+U+rVV10 (U = 2.3 eV on Co)"}, "bulk_crystal": {"cell": {"a": 4.726, "b": 5.056, "c": 8.152, "alpha": 74.55, "beta": 90.04, "gamma": 62.06}, "sites": [["Co", "1a", 0, 0, 0], ["P", "2i", 0.2572, 0.5054, 0.7397], ["F", "2i", 0.0053, 0.2832, 0.421], ["F", "2i", 0.0101, 0.7138, 0.8609], ["F", "2i", 0.083, 0.2781, 0.7941], ["F", "2i", 0.4234, 0.7155, 0.7155], ["F", "2i", 0.491, 0.7263, 0.0701], ["F", "2i", 0.501, 0.7253, 0.3517]], "relaxed_in": "r²SCAN+U+rVV10 (U = 2.3 eV on Co)", "starting_structure": "a guess, made by putting other elements into a known structure and scaling its cell"}}, "ground_state": {"method": "r²SCAN+U+rVV10", "program": "dft", "energy_above_hull_meV_per_atom": 16, "magnetic_order": "antiferromagnetic", "kind_of_order_is_decided_in_this_method": false}, "notes_on_the_results": {"notes": ["The layer's gap comes out indirect, with its valence top at Γ and its conduction bottom at k = (0.5, 0), but by under 0.1 eV, too little for the method to settle.", "In HSE06, by the DFT code, at the same positions and without spin–orbit coupling, the layer's gap is 5.34 eV. The crystal's gap in HSE06 is 5.34 eV.", "The cell given is the layer's magnetic one, with 2 times the area of its chemical cell.", "Its electrons with a Hubbard U keep the orbitals that they fill in the crystal.", "The remaining notes are on the crystal's structure and ground state.", "The magnetic order is undecided, since the lowest states are too close to rank with confidence."]}, "run_times": {"this_property": ["r²SCAN+U+rVV10 single point, 10 runs (30 atoms, spin-polarised): from 16 s (60 k-points) to 43 s (15 k-points, cell with vacuum) on 16 vCPUs (AMD EPYC), summing to 3.7 min.", "r²SCAN+U+rVV10 relaxation in a fixed cell, 5 runs (30 atoms, 15 k-points, spin-polarised, cell with vacuum): from 56 s (6 steps) to 82 s (4 steps) on 16 vCPUs (AMD EPYC), summing to 5.3 min.", "r²SCAN+U+rVV10 single point with band energies, 2 runs (30 atoms, 15 k-points, spin-polarised, cell with vacuum): 88 s (bands at 42 k-points) and 1.8 min (bands at 52 k-points) on 16 vCPUs (AMD EPYC).", "HSE06 single point with band energies (30 atoms, 8 k-points, bands at 3 k-points, spin-polarised, cell with vacuum): 78 s on 32 vCPUs (AMD EPYC).", "HSE06 single point with band energies (30 atoms, 16 k-points, bands at 2 k-points, spin-polarised): 69 s on 16 vCPUs (AMD EPYC).", "Together these used 4.3 vCPU-hours."]}}